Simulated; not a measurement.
{"property": "migration barrier of a dopant or an impurity", "host": "HfZrO4", "host_structure": "ordered ferroelectric", "guest": "S", "defect": "interstitial S", "charge": 2, "unpaired_electrons": 0, "choice_of_charge": "A rough first look in r²SCAN tried the charges +2, 0 and −2. This one was taken as the lowest of those over part of the gap. It needn't be the stable one at a given Fermi level.", "definition": "The highest point of the lowest path that was found on which the guest can travel without end in at least one direction, counted from the defect's lowest form (a form is a relaxed local minimum), at a fixed charge and spin. As for diffusion in equilibrium, the path needn't pass through that form, though a guest that starts there has to get out of it first. The guest may take a host atom's site while that atom stays beside it (within 3.3 Å for the lowest form, unless the path has a lower one, and about 4.7 Å on the way, or 0.3 Å more in the larger cell). It leaves out the energy to form the defect, and any trapping at others.", "method": "Plane-wave PAW DFT in our DFT code, on the host's r²SCAN lattice, with the supercell fixed and all atoms free. Forms were relaxed from many starts and joined by climbing-image elastic bands, in r²SCAN at 420 eV, in 96 sites with one mean-value k-point. The search then went on from its low forms and hops in 240 sites with the Γ point. In all it took 169 relaxations and 210 bands in r²SCAN. r²SCAN's barrier is from single points on the deciding structures, at 520 eV with one mean-value k-point. HSE06's adds to each of those the change from r²SCAN to HSE06 in the 96-site cell, where both relaxed the forms and the bands. HSE06 had no search of its own. The barrier has no spin polarisation. Single points at 420 eV, with the searches' k-points, then tested the lowest form and the highest saddle against r²SCAN's triplet and, if that lay under 2.5 eV above, against a start with opposite spins. Warnings about magnetism can come from those. A charged cell has a uniform background, and no correction, which would nearly cancel in a barrier. There is no zero-point, thermal, spin–orbit or added dispersion term.", "known_errors": "Against measured barriers of interstitials, r²SCAN missed 13 in covalent semiconductors, mostly silicon, by 0.11 eV on average (at worst 0.75 too low); 5 of H, Li and He in TiO₂, SnO₂ and In₂O₃ by 0.42 eV on average (at worst 1.15 too low); and 10 loosely measured ones, most in nitrides, by 0.43 eV on average (at worst 1.15 too low). HSE06 did about as well. None was of a halogen or in HfO₂, ZrO₂ or Al₂O₃, and a measured barrier can include trapping or be along a harder direction. The search can miss a lower form or path. A second one, with other random starts and twice the effort, moved 3 of 97 barriers by over 0.1 eV. VASP, on the same structures, came within 0.02 eV of 18 r²SCAN barriers of closed-shell defects in hosts with a gap, on average, and 0.11 at worst.", "migration_barrier_eV": {"r2SCAN": 1.39, "HSE06": 1.37}, "r2SCAN_barrier_is_for_travel": "along [1 0 0]", "directions": {"about": "These are r²SCAN's as relaxed, and those by extent count from form A. Directions and planes are in the conventional cell, and stand for their equivalents, which together may span more dimensions than one path does. All but the lowest had a lighter search, and so are upper bounds.", "r2SCAN_barriers_by_extent_of_travel_eV": {"along [1 0 0]": 1.39, "within the (0 1 0) plane": 1.59, "in all three dimensions": 1.71}}, "path": {"about": "Structures and energies here are r²SCAN's as relaxed, before the final single points, and energies count from form A. A letter stands for all of a form's copies by symmetry, and a hop may be taken either way. Up to five of the lowest forms are listed, with those on the path. Other atoms than those named may lie well off their sites.", "forms": {"A": {"r2SCAN_energy_eV": 0.0, "is": "S between the sites. Nearest to the guest are 2 O at 1.60 to 1.63 Å."}, "B": {"r2SCAN_energy_eV": 0.02, "is": "S between the sites. Nearest to the guest are 2 O at 1.62 to 1.63 Å."}, "C": {"r2SCAN_energy_eV": 0.05, "is": "S between the sites. Nearest to the guest are 2 O at 1.59 to 1.63 Å."}, "D": {"r2SCAN_energy_eV": 0.05, "is": "S between the sites. Nearest to the guest are 2 O at 1.62 to 1.64 Å."}, "E": {"r2SCAN_energy_eV": 0.09, "is": "S between the sites. Nearest to the guest are 2 O at 1.59 to 1.64 Å."}, "F": {"r2SCAN_energy_eV": 0.3, "is": "S between the sites. Nearest to the guest are 2 O at 1.63 to 1.66 Å and 1 O at 2.09 Å."}, "G": {"r2SCAN_energy_eV": 0.33, "is": "S between the sites. Nearest to the guest are 2 O at 1.60 to 1.63 Å."}, "H": {"r2SCAN_energy_eV": 0.36, "is": "S between the sites. Nearest to the guest are 2 O at 1.59 to 1.65 Å and 1 O at 2.09 Å."}, "I": {"r2SCAN_energy_eV": 0.46, "is": "S between the sites. Nearest to the guest are 3 O at 1.65 to 1.81 Å."}, "J": {"r2SCAN_energy_eV": 0.48, "is": "S between the sites. Nearest to the guest are 2 O at 1.60 to 1.65 Å."}, "K": {"r2SCAN_energy_eV": 0.5, "is": "S between the sites. Nearest to the guest are 2 O at 1.64 to 1.66 Å and 1 O at 1.97 Å."}, "L": {"r2SCAN_energy_eV": 0.81, "is": "S between the sites. Nearest to the guest are 2 O at 1.62 to 1.63 Å."}}, "hops": [{"hop": 1, "between": ["D", "A"], "largest_moves": "S by 1.3 Å and O by 1.0 Å", "r2SCAN_energies_along_it_eV": [0.05, 0.23, 0.74, 1.18, 0.0]}, {"hop": 2, "between": ["D", "I"], "largest_moves": "S by 1.4 Å", "r2SCAN_energies_along_it_eV": [0.05, 0.46, 0.59, 1.11, 0.65, 0.46]}, {"hop": 3, "between": ["H", "I"], "largest_moves": "S by 1.2 Å and O by 1.0 Å", "r2SCAN_energies_along_it_eV": [0.36, 0.74, 1.06, 0.86, 0.59, 0.46]}, {"hop": 4, "between": ["H", "L"], "largest_moves": "S by 0.8 Å", "r2SCAN_energies_along_it_eV": [0.36, 0.58, 0.9, 0.85, 0.81]}, {"hop": 5, "between": ["J", "L"], "largest_moves": "S by 0.8 Å", "r2SCAN_energies_along_it_eV": [0.48, 0.52, 0.7, 0.83, 0.81]}, {"hop": 6, "between": ["J", "G"], "largest_moves": "S by 0.5 Å", "r2SCAN_energies_along_it_eV": [0.48, 0.49, 0.52, 0.4, 0.33]}, {"hop": 7, "between": ["C", "G"], "largest_moves": "O by 0.7 Å and S by 0.6 Å", "r2SCAN_energies_along_it_eV": [0.05, 0.28, 0.73, 0.44, 0.33]}, {"hop": 8, "between": ["C", "B"], "largest_moves": "S by 1.3 Å and O by 1.0 Å", "r2SCAN_energies_along_it_eV": [0.05, 0.46, 1.15, 0.49, 0.02]}, {"hop": 9, "between": ["B", "K"], "largest_moves": "S by 1.5 Å", "r2SCAN_energies_along_it_eV": [0.02, 0.42, 0.72, 1.22, 0.56, 0.5]}, {"hop": 10, "between": ["F", "K"], "largest_moves": "S by 1.3 Å", "r2SCAN_energies_along_it_eV": [0.3, 0.41, 0.64, 1.39, 0.68, 0.5], "is_the_highest": true}, {"hop": 11, "between": ["F", "D"], "largest_moves": "S by 0.5 Å", "r2SCAN_energies_along_it_eV": [0.3, 0.45, 0.29, 0.1, 0.05]}], "a_sequence_of_hops_that_repeats": [1, 2, 3, 4, 5, 6, 7, 8, 9, 10, 11, 1], "at_the_highest_saddle": "Nearest to the guest are 2 O at 1.60 to 1.64 Å."}, "r2SCAN_as_relaxed_by_sites_in_the_supercell_eV": {"96": 1.23, "240": 1.39, "96, for the larger cell's form and saddle": 1.2}, "structures": {"about": "The cells are the host's r²SCAN ones. The atoms are those within 4.5 Å of the guest, in Å from it, as r²SCAN relaxed them. The saddle needn't lie beside the lowest form.", "space_group": "Pc (7)", "conventional_cell_ang": [[5.079, 0.0, 0.0], [0.0, 5.051, 0.0], [-0.016, 0.0, 5.266]], "supercell_ang": [[10.173, -10.103, -5.266], [-10.173, -10.103, 5.266], [-5.046, -10.103, -10.531]], "lowest_form": ["S 0.00 0.00 0.00", "O 1.38 -0.39 -0.70", "O 0.48 0.14 1.55", "O -2.08 0.21 0.68", "Hf 1.60 1.73 -0.01", "Zr -1.64 -1.69 -0.26", "O -0.09 -2.40 1.10", "O -1.96 -0.44 -2.00", "O 0.13 2.38 -1.60", "O 0.07 2.71 1.14", "O -0.05 -2.59 -1.51", "Zr -1.36 1.38 2.42", "Hf 1.36 -1.45 -2.69", "Hf 1.28 -1.52 2.74", "O 3.30 0.52 0.54", "Zr -1.24 1.31 -2.91", "O 0.61 0.29 -3.38", "O -2.46 2.27 -1.31", "O 2.50 -2.33 1.25", "O -2.02 -0.37 3.21", "O -2.68 -2.48 1.34", "Zr -1.20 3.69 -0.30", "O -2.53 2.67 1.29", "Hf 1.25 -3.71 0.03", "O 2.71 2.44 -1.43", "O 3.28 -0.45 -2.20", "O 2.53 -2.78 -1.40", "Zr 3.79 -1.32 -0.33", "Hf -3.81 1.31 0.04", "O 2.63 2.84 1.31", "O -2.68 -2.94 -1.46", "O 0.53 -0.33 4.28", "O 0.01 2.29 3.71", "O 3.04 -0.38 3.14"], "highest_saddle": ["S 0.00 0.00 0.00", "O -0.67 -1.43 0.26", "O -0.35 1.03 1.22", "O 0.03 1.95 -1.37", "O 1.86 -1.25 -0.86", "Zr 0.78 0.15 -2.33", "Hf -2.32 -0.01 1.06", "O -1.02 -0.92 2.54", "O 1.71 -1.34 1.92", "O 2.37 1.69 -0.08", "Zr 0.61 2.92 0.46", "Zr 0.99 -2.80 0.64", "Hf 3.04 -0.01 0.82", "O -2.71 1.68 -0.04", "O -0.65 -1.30 -2.95", "O -3.16 -1.01 -0.68", "Zr 0.57 0.00 3.36", "Hf -1.93 -2.46 -1.71", "O 2.29 1.04 2.54", "O -0.12 -3.42 -1.17", "Hf -1.97 2.71 -1.77", "O -2.66 1.01 -2.64", "O 2.56 1.04 -2.73", "O -0.13 1.01 -3.93", "O -2.91 1.10 2.63", "O 1.91 -1.30 -3.48", "O -3.39 -1.46 2.00", "O -0.71 3.65 2.08", "O -0.73 4.16 -0.56", "O -0.24 1.71 3.97", "O -0.26 -4.12 1.44", "O -2.76 -3.43 -0.03", "Hf 3.19 -2.40 -1.90", "O 2.67 -3.52 -0.15", "O 4.35 -0.98 -0.55"]}, "warnings_in_any_run_including_those_set_aside": {"cutoff_below_recommended": "The cutoff of 420 eV is below the recommended 500 eV.", "changed_orbitals": "An atom's p, d or f electrons moved to other orbitals or atoms between two SCF runs.", "neb_end_point": "The last end point is at least 0.053 eV higher than another geometry on the same side of the energy maximum, so the barrier from this end point is underestimated.", "barrier_in_doubt": "The path is highest at an end point, so it has no barrier, to the accuracy of force_tolerance.", "lost_moment": "An atom or the cell lost its initial magnetic moment."}, "run_times": ["a first look at one charge, with several r²SCAN relaxations side by side, in our DFT code (97 atoms): 493 s on 16 vCPUs (AMD EPYC).", "a stretch of the search, which is many r²SCAN relaxations and elastic bands, in our DFT code, 7 runs (97 to 241 atoms): 1,940 to 7,018 s each on 16 vCPUs (AMD EPYC).", "r²SCAN single point, in our DFT code, 2 runs (97 atoms): 21 to 28 s each on 16 vCPUs (AMD EPYC).", "r²SCAN single point, at the higher cutoff and on the finer mesh, in our DFT code, 6 runs (241 atoms): 89 to 113 s each on 16 vCPUs (AMD EPYC).", "relaxations in r²SCAN and then in HSE06, in our DFT code, 3 runs (97 atoms): 141 to 152 s each on 16 vCPUs (AMD EPYC).", "elastic bands in r²SCAN and then in HSE06, with their ends' relaxations, in our DFT code, 3 runs (97 atoms): 599 to 671 s each on 16 vCPUs (AMD EPYC).", "HSE06 single point, in our DFT code (97 atoms): 88 s on 16 vCPUs (AMD EPYC).", "r²SCAN single points that test a closed shell against spin-polarised states, in our DFT code (241 atoms): 287 s on 16 vCPUs (AMD EPYC).", "r²SCAN and HSE06 single points that test a closed shell against spin-polarised states, in our DFT code, 2 runs (97 atoms): 269 to 301 s each on 16 vCPUs (AMD EPYC)."]}